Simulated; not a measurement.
{"formula": "La2ScTaO7", "space_group": "Imma", "property": "electronic permittivity and Born charges", "method": {"name": "HSE06 perturbation theory, with the ions held, on the structure from r²SCAN", "program": "dft", "known_error": "In our tests of HSE06 on 19 crystals without moments, the electronic permittivity was typically 2% from the measured one, and at worst 35% too low."}, "notes": ["The indices and the reflectance, at normal incidence, hold well below the gap and above the vibrations, and the polarisability is by Clausius and Mossotti's relation. A single permittivity is a mean over directions, and the single index and the reflectance follow from the mean electronic permittivity. The principal indices are listed lowest first, and the birefringence is their spread.", "Tensors have x along a and y in the plane of a and b, and a Born tensor is that of the atom at its site's listed position, with a row for each direction of the field. An element's sites are numbered in the structure's order.", "The structure's stability wasn't tested in HSE06.", "The values leave out spin–orbit coupling.", "The remaining notes are on the crystal's structure and ground state.", "In a wide-gap oxide of Ti, V, Nb, Ta, Mo or W, the gap in r²SCAN is typically 0 to 15% below the measured edge of absorption, by our tests."], "values": {"electronic_permittivity": 4.21, "refractive_index": 2.05, "principal_refractive_indices": [2.036, 2.052, 2.071], "birefringence": 0.036, "reflectance_below_the_gap": 0.119, "electronic_polarisability_Å3_per_formula_unit": 18.8, "electronic_permittivity_tensor": [[4.29, 0, 0], [0, 4.14, 0], [0, 0, 4.21]], "born_charges_e": [{"site": "La1", "mean": 4.08, "tensor": [[4.02, 0, 0], [0, 4.4, 0.1], [0, 0.14, 3.81]]}, {"site": "La2", "mean": 4.15, "tensor": [[4.31, 0, 0.28], [0, 3.77, 0], [0.34, 0, 4.38]]}, {"site": "Sc", "mean": 4.13, "tensor": [[3.93, 0, -0.03], [0, 4.11, 0], [-0.46, 0, 4.33]]}, {"site": "Ta", "mean": 6.84, "tensor": [[7.27, 0, 0], [0, 6.68, -0.98], [0, -0.24, 6.58]]}, {"site": "O1", "mean": -2.81, "tensor": [[-3.02, 0, 0], [0, -2.6, 0], [0, 0, -2.8]]}, {"site": "O2", "mean": -2.82, "tensor": [[-1.6, 0, 0], [0, -4.8, 0], [0, 0, -2.04]]}, {"site": "O3", "mean": -2.7, "tensor": [[-3.13, 0, 0], [0, -2.32, 0], [0, 0, -2.65]]}, {"site": "O4", "mean": -2.72, "tensor": [[-2.95, -0.16, -1.05], [-0.24, -2.31, -0.31], [-1.04, -0.32, -2.9]]}]}, "structure": {"cell": {"a": 7.511, "b": 7.59, "c": 10.667}, "sites": [["La", "4a", 0, 0, 0], ["La", "4c", 0.25, 0.25, 0.25], ["Sc", "4d", 0.25, 0.25, 0.75], ["Ta", "4b", 0, 0, 0.5], ["O", "4e", 0, 0.25, 0.1281], ["O", "4e", 0, 0.25, 0.4371], ["O", "4e", 0, 0.25, 0.8415], ["O", "16j", 0.1931, 0.0375, 0.624]], "relaxed_in": "r²SCAN", "starting_structure": "a guess, made by putting other elements into another crystal's structure, and relaxing or resizing it with learned potentials"}, "ground_state": {"method": "r²SCAN", "program": "dft", "energy_above_hull_meV_per_atom": 0, "magnetic_order": "none"}, "run_times": {"this_property": ["HSE06 single point (22 atoms, 2×2×2 k-mesh): 16 s on 16 vCPUs (Intel Xeon).", "HSE06 DFPT permittivity and Born charges with their ground state (22 atoms, 2×2×2 k-mesh, further k-points of its own for the field's response): 72 s on 16 vCPUs (Intel Xeon).", "Together these used 23 vCPU-minutes."]}}